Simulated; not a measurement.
{"formula": "Ba3Zr2S7", "space_group": "P4_2/mnm", "property": "relaxed structure and ground state", "method": {"name": "r²SCAN+D3", "program": "dft", "in_general": "The crystal is relaxed with density functional theory in a plane-wave PAW code, using r²SCAN+D3, with spin. That is r²SCAN, a meta-GGA functional, with the D3(BJ) correction for dispersion forces. DFT starts from a learned potential's guess (PET-MAD or PET-OMat) where that lies near the starting structure, and from the starting structure too where the guess goes far. A few collinear magnetic orders are tried wherever a moment survives, and the relaxation keeps the starting symmetry unless such an order lowers it. All this is at 0 K, for perfectly ordered crystals, without zero-point energy, spin–orbit coupling or a Hubbard U. D3 adds an attraction between pairs of atoms, whose strength goes by their elements and their numbers of neighbours. It is used with Becke–Johnson damping and without its three-body term. D4 has one, but its pair terms differ too, since they depend on charges and have other fitted numbers. In the binding between layers, chains or molecules, that difference outweighed the triples in about half of 38 crystals that we compared. For some elements the pairs' strength can change abruptly with the number of neighbours, which put steps of up to 75 meV per atom in the energies of their measured crystals as we scaled the cells. Such steps turned up with Cr, Mn, Fe, Co, Ni, Ge, Mo, Tc, Ru, Pd, In, Sn, W, Re, Tl and Pb, though seldom with some of them."}, "structure": {"cell": {"a": 7.092, "c": 25.341}, "sites": [["Ba", "4f", 0.2456, 0.2456, 0], ["Ba", "8j", 0.2629, 0.2629, 0.1814], ["Zr", "8j", 0.2506, 0.2506, 0.4002], ["S", "4e", 0, 0, 0.1114], ["S", "4e", 0, 0, 0.4178], ["S", "4g", 0.2079, 0.7921, 0], ["S", "8h", 0, 0.5, 0.0956], ["S", "8j", 0.2167, 0.2167, 0.3018]], "relaxed_in": "r²SCAN+D3", "starting_structure": "a measured one from the Crystallography Open Database", "before_relaxation": {"space_group": "P4_2/mnm", "cell": {"a": 7.057, "c": 25.371}, "sites": [["Ba", "4f", 0.2462, 0.2462, 0], ["Ba", "8j", 0.2605, 0.2605, 0.1815], ["Zr", "8j", 0.2503, 0.2503, 0.4002], ["S", "4e", 0, 0, 0.1089], ["S", "4e", 0, 0, 0.4159], ["S", "4g", 0.2141, 0.7859, 0], ["S", "8h", 0, 0.5, 0.0955], ["S", "8j", 0.2218, 0.2218, 0.302]]}}, "values": {"volume_Å3_per_atom": 26.55, "density_g_per_cm3": 4.27, "formation_energy_eV_per_atom": -2.217, "band_gap_eV": 1.1, "least_direct_gap_eV": 1.19, "magnetic_order": "none"}, "measured": ["Measured at 153 K: a = 7.057 Å and c = 25.371 Å (Hung et al., Acta Crystallographica C, 1997; COD 2006288). The relaxed volume is 0.9% larger. In the measured cell, the relaxed fractional coordinates put every atom within 0.07 Å of its measured place."], "notes_on_the_results": {"notes": ["Relaxed Ba₃Zr₂S₇: space group P4_2/mnm, 48 atoms in the primitive cell, 26.55 Å³ per atom, 4.27 g/cm³", "Neighbours: Ba1 has 12 S at 3.23 to 3.88 Å [BaS₁₂ cuboctahedron]. Ba2 has 9 S (7 at 3.09 to 3.46 and 2 at 3.90 Å). Zr has 6 S at 2.51 to 2.56 Å [ZrS₆ octahedron]. S1 and S3 have 2 Zr at 2.52 to 2.56 Å (161 to 167° apart) and 4 Ba (2 at 3.18 to 3.23 and 2 at 3.75 to 3.88 Å). S2 and S4 have 2 Zr at 2.51 to 2.55 Å (160 to 175° apart) and 4 Ba at 3.29 to 3.49 Å. S5 has 1 Zr at 2.52 Å and 5 Ba (1 at 3.09, 2 at 3.25 and 2 at 3.90 Å).", "Formation energy: −2.217 eV per atom, from bcc Ba (space group Im-3m), ω-Zr (space group P6/mmm; r²SCAN+D3 puts this form 16 meV per atom lower than hcp Zr) and orthorhombic S₈ (space group Fddd).", "Magnetism: no moments survive from a start with parallel spins.", "Band gap (r²SCAN+D3): 1.10 eV, indirect, from M to Γ. The least direct gap is 1.19 eV, at Γ."]}, "run_times": {"this_calculation": ["The learned potential PET-MAD, first guess at the structure, which DFT may not use (48 atoms): 22 s on 4 vCPUs (AMD EPYC).", "r²SCAN+D3 single point, 2 runs (48 atoms): 21 s (16 k-points, spin-polarised) and 23 s (32 k-points) on 16 vCPUs.", "r²SCAN+D3 relaxation (48 atoms, 16 k-points, 6 steps): 25 s on 16 vCPUs (Intel Xeon).", "r²SCAN+D3 single point with band energies, 2 runs (48 atoms, 16 k-points): 29 s (bands at 12 k-points) and 32 s (bands at 26 k-points) on 16 vCPUs.", "s-dftd3, D3 dispersion energies at several volumes (48 atoms): 2 s on 4 vCPUs (AMD EPYC).", "Together these used 36 vCPU-minutes."]}}